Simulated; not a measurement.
{"formula": "MgZnCoF6", "space_group": "P-31c", "property": "surface energy and band edges", "of": {"face": "(1 0 -1 2)", "termination": "2 F, with 2 F at 0.51 Å and ZnCo at 0.79 Å beneath it as cut"}, "method": {"name": "r²SCAN+U (U = 2.3 eV on Co) on a slab", "program": "dft", "known_error": "Magnets with a gap are untested, and on ten faces of other crystals ionisation energies were on average 0.8 eV too low in r²SCAN and 0.4 eV off in HSE06, and up to 1.7 and 1.1 too low. No slab in those tests had a U."}, "notes": ["The slab was started in the crystal's magnetic order, and no other was tried at the face.", "The band edges are the crystal's own, and leave out the face's states in the gap.", "The moments are sizes, for each element's outermost atoms, however deep those lie. Each is within a sphere whose radius is about 0.4 of its atom's shortest bond, so a change in that bond at the face changes the value by that alone.", "The cut breaks 6.2 Mg–F (2.02 Å), 3.1 Co–F (2.04 Å) and 3.1 Zn–F (2.03 Å) bonds per nm², for the two new faces together.", "In the slab's middle, the orbitals that have a U started from the crystal's own filling. Near its faces they went on from a thinner slab's, which had started from that too. The free atoms were slightly shaken. The outer ions' other fillings weren't searched, and one may lie lower.", "The slab is bare and stoichiometric. A learned potential (PET-OMat) chose its cut and starting positions, from which r²SCAN+U relaxed it, with its middle held. A reconstruction may have been missed.", "The remaining notes are on the crystal's structure and ground state.", "In our tests on five chlorides and bromides, the gap in r²SCAN with a U was up to 1.5 eV too narrow. We have tested no fluoride, whose gap may be several eV too narrow.", "r²SCAN+U can choose the wrong magnetic order, or give one to a crystal that really has none."], "caution": "The crystal's structure or ground state is in some doubt; see the notes after the results.", "values": {"surface_energy_J_per_m2": 0.62, "ionisation_energy_eV": 7.78, "electron_affinity_eV": 3.67, "gap_at_face_eV": 3.68, "filled_surface_states_above_valence_top_eV": 0.43, "tensile_surface_stress_averaged_over_directions_N_per_m": 0.9, "outer_atoms_move_out_from_slab_middle_A": {"F": -0.06}, "moment_within_spheres_of_topmost_atoms_μB": {"Co": 2.57}, "their_moment_within_spheres_in_the_crystal_μB": {"Co": 2.65}}, "structure": {"cell": {"a": 5.124, "c": 8.819}, "sites": [["Mg", "2b", 0, 0, 0], ["Zn", "2c", "1/3", "2/3", 0.25], ["Co", "2d", "2/3", "1/3", 0.25], ["F", "12i", -0.0023, 0.3256, 0.6274]], "relaxed_in": "r²SCAN+U (U = 2.3 eV on Co)", "starting_structure": "a calculated one from the Alexandria database", "slab": {"atoms": 108, "thickness_A": 18.8, "surface_cell": {"a": 5.12, "b": 12.51, "gamma": 90.0}}}, "ground_state": {"method": "r²SCAN+U", "program": "dft", "energy_above_hull_meV_per_atom": 34, "magnetic_order": "ferromagnetic", "kind_of_order_is_decided_in_this_method": false}, "notes_on_the_results": {"notes": ["A calculation of the band edges in HSE06 failed.", "The remaining notes are on the crystal's structure and ground state.", "The magnetic order is undecided, since the lowest states are too close to rank with confidence."]}, "run_times": {"this_property": ["The learned potential PET-OMat, first guess at the structure, which DFT may not use (18 atoms): 9 s on 4 vCPUs (AMD EPYC).", "The learned potential PET-OMat, screening and relaxations of candidate slabs, 4 runs: from 77 s (at most 96 atoms, 1 face) to 7.8 min (at most 96 atoms, 11 faces) on 16 vCPUs (AMD EPYC), summing to 14 min.", "r²SCAN+U relaxation in a fixed cell, 11 runs (spin-polarised): from 25 s (18 atoms, 64 k-points, 5 steps) to 4.4 min (108 atoms, 8 k-points, cell with vacuum, 5 steps) on 16 vCPUs (AMD EPYC), summing to 25 min.", "r²SCAN+U single point, 3 runs (18 atoms, spin-polarised): from 26 s (64 k-points) to 45 s (90 k-points) on 4 vCPUs (AMD EPYC), summing to 1.8 min.", "r²SCAN+U single point, 12 runs (spin-polarised, cell with vacuum): from 28 s (72 atoms, 3 k-points) to 3.0 min (126 atoms, 9 k-points) on 16 vCPUs (AMD EPYC), summing to 15 min.", "r²SCAN+U single point with band energies, 4 runs (spin-polarised, cell with vacuum): from 4.5 min (90 atoms, 12 k-points, bands at 29 k-points) to 7.3 min (126 atoms, 9 k-points, bands at 20 k-points) on 16 vCPUs (AMD EPYC), summing to 23 min.", "r²SCAN+U single point with band energies (18 atoms, 48 k-points, bands at 1 k-point, spin-polarised): 12 s on 4 vCPUs (AMD EPYC).", "HSE06 single point (18 atoms, 48 k-points, spin-polarised): 26 s on 16 vCPUs (AMD EPYC).", "HSE06 single point, unfinished (72 atoms, 3 k-points, spin-polarised, cell with vacuum): 5.0 h on 16 vCPUs (AMD EPYC).", "HSE06 single point, 2 runs (54 atoms, 6 k-points, spin-polarised, cell with vacuum): 1.9 to 2.3 h each on 16 vCPUs (AMD EPYC).", "HSE06 single point (90 atoms, 4 k-points, spin-polarised, cell with vacuum): 2.5 h on 32 vCPUs (AMD EPYC).", "Together these used 250 vCPU-hours.", "These runs were for 4 cuts of its faces together."]}}